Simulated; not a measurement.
{"formula": "Lu2O3", "space_group": "C2/m", "property": "band gap under pressure", "method": {"name": "r²SCAN, from cells of slightly less and more volume with the shape and atoms relaxed, at 0 K", "program": "dft", "known_error": "In our tests of r²SCAN on nine mostly stiff crystals without moments, the gap's dE/d ln V was on average 1.0 eV from the measured one and its dE/dP 7 meV per GPa, though a soft crystal's error per GPa can be many times that."}, "notes": ["The remaining notes are on the crystal's structure and ground state.", "The gap in r²SCAN is typically 20 to 30% too narrow, by our tests."], "caution": "Some of these results are doubtful; see the notes after them.", "values": {"gap_slope_with_pressure_meV_per_GPa": -0.5, "gap_slope_with_log_volume_eV": 0.09, "least_direct_gap_slope_with_log_volume_eV": null, "hydrostatic_bulk_modulus_GPa": 169}, "measured": ["Measured on Lu2O3 (Ia-3): bulk modulus 144 GPa (powder, equation of state).", "Measured on Lu2O3 (Ia-3): bulk modulus 139 GPa (293 K)."], "structure": {"cell": {"a": 13.755, "b": 3.387, "c": 8.413, "beta": 100.39}, "sites": [["Lu", "4i", 0.1352, 0, 0.4867], ["Lu", "4i", 0.1914, 0, 0.1374], ["Lu", "4i", 0.4678, 0, 0.1853], ["O", "2a", 0, 0, 0], ["O", "4i", 0.0305, 0, 0.657], ["O", "4i", 0.292, 0, 0.3779], ["O", "4i", 0.3257, 0, 0.0323], ["O", "4i", 0.3727, 0, 0.7194]], "relaxed_in": "r²SCAN", "starting_structure": "a calculated one from the Materials Project"}, "ground_state": {"method": "r²SCAN", "program": "dft", "energy_above_hull_meV_per_atom": 43, "band_gap_eV": 4.5, "magnetic_order": "none"}, "notes_on_the_results": {"notes": ["With 2% less and more volume (steps of 0.02 in ln V), and the shape and atoms relaxed, the pressure changes by +3.52 and −3.25 GPa, which is a bulk modulus of 169 GPa. Each 1% of volume changes a by 0.45%, b by 0.28% and c by 0.30%, and the angles too.", "The r²SCAN gap changes by −3 meV when squeezed and by +1 meV when stretched, so dE/d ln V is 0.09 eV and dE/dP is −0.5 meV per GPa. The two sides differ, so that slope is rough.", "The least direct gap changes by +49 meV when squeezed and by −69 meV when stretched. Those make no single slope. The squeezed side alone gives a dE/d ln V of −2.45 eV and the stretched side −3.44, and neither counts as a result.", "A slope of under 1 eV in the volume is within the method's error, so even its sign is unsure.", "The remaining notes are on the crystal's structure and ground state.", "The crystal lies 43 meV per atom above another structure of this formula, a measured one (COD 1537844) in space group Ia-3."]}, "run_times": {"this_property": ["r²SCAN relaxation in a fixed cell, 7 runs (15 atoms, 240 k-points): from 14 s (2 steps) to 26 s (4 steps) on 16 vCPUs (AMD EPYC), summing to 2.4 min.", "r²SCAN single point with band energies, 3 runs (15 atoms, 60 k-points, bands at 56 k-points): 20 to 23 s each on 4 vCPUs (AMD EPYC), summing to 65 s.", "Together these used 42 vCPU-minutes."]}}